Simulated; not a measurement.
{"formula": "Cd4SeS3", "space_group": "R3m", "property": "point defect", "of": {"defect": "F on Se's site"}, "method": {"name": "DD-RSH-CAM supercell at one k-point, with the atoms held where r²SCAN+rVV10 left them after a search in PBEsol, and corrected for its size", "program": "VASP 6.6.1, with our DFT code for the band gap and the permittivities, and pydefect 0.10.1 for the correction", "known_error": "Seventeen donors' levels were 0.19 eV from measured ones on average, but the six deeper than 0.1 eV were 0.4 off and the worst 1.7."}, "notes": ["Charges from +1 to −1 were calculated, in a supercell of 56 atoms whose images lie 11.1 Å apart. There, at one mean-value k-point, away from Γ, VASP relaxed ten defect structures with PBEsol, and then, with r²SCAN+rVV10, the best at each charge that the defect held. A relaxation stops, often at its first step in the second functional, once it is predicted to gain under 4 meV more in the first or 8 meV in the second, and that gain is counted. One that runs out of steps may have up to 50 meV left. The size correction (after Kumagai and Oba) uses a static permittivity of 9.2.", "Only the nearest neighbours are listed, so longer bonds may be left out.", "The remaining notes are on the crystal's structure and ground state.", "The gap in r²SCAN+rVV10 is typically 20 to 30% too narrow, by our tests."], "caution": "Some of these results are doubtful; see the notes after them.", "structure": {"cell": {"a": 4.179, "c": 40.993}, "sites": [["Cd", "3a", 0, 0, 0], ["Cd", "3a", 0, 0, 0.2447], ["Cd", "3a", 0, 0, 0.4964], ["Cd", "3a", 0, 0, 0.7481], ["Se", "3a", 0, 0, 0.3091], ["S", "3a", 0, 0, 0.0617], ["S", "3a", 0, 0, 0.5582], ["S", "3a", 0, 0, 0.8099]], "relaxed_in": "r²SCAN+rVV10", "starting_structure": "a calculated one from the Alexandria database"}, "values": {"host_band_gap_eV": 2.22, "stable_charges": [1, -1], "further_charges_may_be_stable": true, "transition_levels": [{"charges": "+1/-1", "above_valence_band_eV": 2.19, "below_conduction_band_eV": 0.03}]}, "ground_state": {"method": "r²SCAN+rVV10", "program": "our DFT code", "energy_above_hull_meV_per_atom": 7, "magnetic_order": "none"}, "notes_on_the_results": {"notes": ["VASP then ran DD-RSH-CAM on three of the defect's structures and on the perfect cell, with the atoms held. Those are the states that were stable in r²SCAN or might become so, and the hybrid hasn't tested any other charge. The valence-band top is the perfect cell's highest level, moved by r²SCAN's step from its k-point to the true top, and the gap of 2.2 eV is DD-RSH-CAM's by our DFT code. DD-RSH-CAM's share of exact exchange falls from 100% at short range to 17% at long range, which is the inverse of the crystal's electronic permittivity, and is half way between at 0.4 Å.", "As the Fermi level rises through the gap, the defect's charge goes from +1 to −1. (+1/−1) lies 2.19 eV above the valence-band top and 0.03 eV below the conduction-band bottom. It takes more than one electron at once, but there the charge 0 lies 0.01 eV higher by a hydrogen-like estimate, so near that a negative U isn't shown.", "Counting from the valence-band top, the study from r²SCAN+rVV10's energies, in HSE06's gap of 1.7 eV, has (+1/−1) at 1.58 eV. That puts (+1/−1) 0.13 eV below HSE06's conduction-band bottom.", "At a charge of +1, it has 4 Cd at 2.46 to 2.56 Å, where Se had 4 Cd at 2.61 to 2.64 Å. At a charge of −1, it has 3 Cd at 2.16 to 2.52 Å, where Se had 4 Cd at 2.61 to 2.64 Å (of which 1 Cd is now 2.98 Å away), and lies 1.1 Å off the site, and 3 Cd atoms have moved 0.6 to 0.7 Å towards the defect's site.", "The level (+1/−1) lies so near the conduction-band bottom that the charge −1 may not be stable.", "The remaining notes are on the crystal's structure and ground state.", "Another structure of this formula, one from Alexandria in space group Pmn2_1, lies 5 meV per atom below the crystal."]}, "run_times": {"this_property": ["Our DFT code, r²SCAN DFPT permittivity and Born charges with their ground state (8 atoms, 128 k-points, 432-point k-mesh for the density and further k-points of its own for the field's response): 58 s on 16 vCPUs (AMD EPYC).", "Our DFT code, RPA@r²SCAN dielectric matrix at one q-point with its ground state (8 atoms, 4 k-points, 862 empty bands, 150 eV screening cutoff): 16 s on 16 vCPUs (AMD EPYC).", "Our DFT code, DD-RSH-CAM single point (8 atoms, 100 k-points): 56 s on 16 vCPUs (AMD EPYC).", "Our DFT code, r²SCAN single point, 2 runs (8 atoms): 6 s (64 k-points) and 13 s (196 k-points) on 4 vCPUs (AMD EPYC).", "Our DFT code, r²SCAN single point with band energies, 3 runs (8 atoms): from 8 s (64 k-points, bands at 7 k-points) to 15 s (64 k-points, bands at 41 k-points) on 4 vCPUs (AMD EPYC), summing to 33 s.", "Our DFT code, HSE06 single point (8 atoms, 100 k-points): 40 s on 16 vCPUs (AMD EPYC).", "Our DFT code, r²SCAN DFPT Γ-point phonons, permittivity and Born charges with their ground state (8 atoms, 128 k-points, 432-point k-mesh for the density and further k-points of its own for the field's response): 83 s on 16 vCPUs (AMD EPYC).", "pydefect, finite-size charge corrections, 11 runs: 2 to 3 s each on 4 vCPUs, summing to 23 s.", "Its runs, timed or not, include those on the perfect crystal, and the semilocal search for the defect's structures."]}}